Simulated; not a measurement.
{"formula": "CeOs4P12", "space_group": "Im-3", "property": "relaxed structure and ground state", "method": {"name": "r²SCANh", "program": "dft", "in_general": "The crystal is relaxed with density functional theory in a plane-wave PAW code, using r²SCANh, a hybrid of r²SCAN with a tenth of exact exchange, with spin. DFT starts from a learned potential's guess (PET-MAD or PET-OMat) where that lies near the starting structure, and from the starting structure too where the guess goes far. A few collinear magnetic orders are tried wherever a moment survives, and the relaxation keeps the starting symmetry unless such an order lowers it. All this is at 0 K, for perfectly ordered crystals, without zero-point energy, spin–orbit coupling, a Hubbard U or long-range dispersion forces. Here r²SCAN relaxes each crystal first and searches its magnetic orders. r²SCANh then relaxes it again on a coarser k-mesh, and its energy is corrected to the usual mesh by the change that r²SCAN shows between the two. That leaves an error of about 2 meV per atom in an insulator, and up to 20 in a metal. Where both functionals give a crystal no moments and a gap of over 0.15 eV, and r²SCAN shows that the coarser mesh displaces its structure, that is corrected in the same way.", "caveats": ["Elemental Ce has several states of the f electrons in r²SCANh, and we haven't checked that the lowest is found. So a formation energy is less sure than usual."]}, "notes": ["Ce's 4f electrons are in the valence. Functionals often place such levels poorly, and we haven't tested r²SCANh on them.", "Elemental Ce has several states of the f electrons in r²SCANh, and we haven't checked that the lowest is found. So a formation energy is less sure than usual."], "structure": {"cell": {"a": 8.068}, "sites": [["Ce", "2a", 0, 0, 0], ["Os", "8c", 0.25, 0.25, 0.25], ["P", "24g", 0, 0.1433, 0.357]], "relaxed_in": "r²SCANh", "starting_structure": "a calculated one from the Materials Project", "before_relaxation": {"space_group": "Im-3", "cell": {"a": 8.084}, "sites": [["Ce", "2a", 0, 0, 0], ["Os", "8c", 0.25, 0.25, 0.25], ["P", "24g", 0, 0.143, 0.3555]]}}, "values": {"volume_Å3_per_atom": 15.45, "density_g_per_cm3": 8.05, "formation_energy_eV_per_atom": -0.758, "band_gap_eV": 0.27, "least_direct_gap_eV": 0.57, "magnetic_order": "antiferromagnetic", "net_spin_moment_μB_per_formula_unit": 0.0, "largest_atomic_spin_moment_μB": 0.82}, "notes_on_the_results": {"notes": ["Relaxed CeOs₄P₁₂: space group Im-3, 17 atoms in the primitive cell, 15.45 Å³ per atom, 8.05 g/cm³", "Neighbours: Ce has 12 P at 3.10 Å and 8 Os at 3.49 Å. Os has 6 P at 2.36 Å and 2 Ce at 3.49 Å [OsP₆ octahedron, angles 82 to 98°]. P has 2 P at 2.31 Å, 2 Os at 2.36 Å and 1 Ce at 3.10 Å.", "Formation energy: −0.758 eV per atom, from double hcp Ce (space group P6_3/mmc, ferrimagnetic in the lowest state that our search found in r²SCANh; r²SCANh puts this form 228 meV per atom lower than fcc Ce), hcp Os (space group P6_3/mmc) and black P (space group Cmce; measured enthalpies usually start from red P or else from white P, which lies higher).", "Magnetism: antiferromagnetic, with no net moment. Spins are opposed in all of the Ce–Ce pairs at 6.99 Å and in none at 8.07 Å. The spins form alternating (100) layers, 4.0 Å apart. The moments within atomic spheres, whose radii are about 0.4 of each atom's shortest bond and so grow with it, are Ce ±0.82 μB. This order is the lowest that a search in r²SCAN found from four collinear starts. r²SCANh didn't give both parallel and opposed spins in states that can be compared, so no energy between orders is given. In r²SCAN itself, the best order with opposed spins lies 19.2 meV per Ce below parallel spins.", "r²SCAN had relaxed the crystal to 15.57 Å³ per atom.", "Band gap (r²SCANh): 0.27 eV, indirect. The least direct gap is 0.57 eV. That is in the zone of the magnetic cell, which is twice as large as the crystal's primitive cell and folds its bands. On this structure r²SCAN's gap is 0.26 eV, and its least direct gap is 0.33 eV."]}, "run_times": {"this_calculation": ["r²SCAN single point, 11 runs: from 8 s (17 atoms, 32 k-points) to 57 s (34 atoms, 3×3×3 k-mesh, spin-polarised, light settings) on 4 vCPUs (AMD EPYC), summing to 4.4 min.", "r²SCAN single point, 5 runs (spin-polarised): from 17 s (34 atoms, 5×5×5 k-mesh) to 29 s (34 atoms, 32 k-points, light settings) on 16 vCPUs (AMD EPYC), summing to 2.1 min.", "r²SCAN relaxation, 2 runs: 17 s (17 atoms, 5×5×5 k-mesh, 5 steps) and 51 s (34 atoms, 32 k-points, spin-polarised, 4 steps) on 16 vCPUs (AMD EPYC).", "r²SCANh single point, 4 runs: from 34 s (17 atoms, 32 k-points) to 16 min (34 atoms, 16 k-points, spin-polarised) on 16 vCPUs, summing to 34 min.", "r²SCANh single point (34 atoms, 3×3×3 k-mesh, spin-polarised): 6.5 min on 32 vCPUs (Intel Xeon).", "PBEsol+U single point, 4 runs (34 atoms, spin-polarised): from 13 s (4 k-points) to 25 s (2×2×2 k-mesh) on 4 vCPUs (AMD EPYC), summing to 67 s.", "PBEsol+U search for the lowest filling of the orbitals, 2 runs (34 atoms, spin-polarised, light settings): 25 s (4 k-points) and 30 s (2×2×2 k-mesh) on 4 vCPUs (AMD EPYC).", "r²SCANh relaxation, 2 runs: 2.0 min (17 atoms, 32 k-points, 5 steps) and 13 min (34 atoms, 16 k-points, spin-polarised, 4 steps) on 16 vCPUs (AMD EPYC).", "r²SCAN single point with band energies, 2 runs (34 atoms, 5×5×5 k-mesh, spin-polarised): 25 s (bands at 19 k-points) and 42 s (bands at 32 k-points) on 16 vCPUs (AMD EPYC).", "r²SCANh single point with band energies, stopped by an error, 2 runs (34 atoms, 3×3×3 k-mesh, spin-polarised): 3.9 min (bands at 7 k-points) and 5.0 min (bands at 3 k-points) on 32 vCPUs (AMD EPYC).", "r²SCANh single point with band energies, 2 runs (34 atoms, 3×3×3 k-mesh, spin-polarised): 6.5 min (bands at 7 k-points) and 7.8 min (bands at 3 k-points) on 32 vCPUs (AMD EPYC).", "Together these used 31 vCPU-hours."]}}